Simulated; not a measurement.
{"formula": "RbCrSn2Cl8", "space_group": "P-1", "property": "orbital make-up of the electronic states", "method": {"name": "r²SCAN+U+rVV10 (U = 1 eV on Cr), with Löwdin's projections of the states", "program": "our DFT code", "known_error": "In our tests on eleven compounds of Cr to Ni, VASP's U, which acts on other orbitals than our DFT code's, gave the d states 1 to 9 points more of the valence edge, in one made the lowest empty state another band's, and moved the d states' centre up by up to 0.4 eV and the anion's p down by up to 0.6 in the five where those were compared, while another choice of orbitals often changes a share by 10 to 60% of itself."}, "notes": ["Our DFT code projects the states on free atoms' orbitals, made orthogonal by Löwdin's method, and our own script averages over energy, so counts and shares are approximate.", "A shell's centre is the mean energy of the middle 80% of its filled states, over all its element's atoms, and its marks are the means around their 10% and 90% points. Its count includes its share of the bonds, so a formally empty shell has one too.", "Energies are from the valence-band top, and states are counted down to −17 eV. A shell may have gaps between its marks, so its centre is a mean and needn't be a level. Weight in a distant band can pull a mark far out, and the centre too.", "The U lowers the filled states of the shell that it acts on and raises the empty ones, so these figures depend on its size.", "The shares of the highest filled and the lowest empty state are means over any states that are degenerate with them. Those within 0.3 eV can differ, since a flatter band nearby can outweigh that state.", "The rest of the states lies in shells that aren't named, such as most elements' outer s, or in no orbital, as between the atoms. Most metals' empty p shells aren't projected on, so their neighbours' counts and shares take in part of that weight.", "These states are calculated without spin–orbit coupling, which would split Rb 4p and Sn 5p.", "The remaining notes are on the crystal's structure and ground state.", "In our tests on five chlorides and bromides, the gap in r²SCAN with a U was up to 1.5 eV too narrow.", "r²SCAN+U+rVV10 can choose the wrong magnetic order, or give one to a crystal that really has none."], "structure": {"cell": {"a": 6.726, "b": 6.428, "c": 8.126, "alpha": 71.44, "beta": 88.44, "gamma": 88.95}, "sites": [["Rb", "1a", 0, 0, 0], ["Cr", "1g", 0, 0.5, 0.5], ["Sn", "2i", 0.4565, 0.4677, 0.2658], ["Cl", "2i", 0.0522, 0.3969, 0.2442], ["Cl", "2i", 0.2415, 0.7724, 0.3865], ["Cl", "2i", 0.2469, 0.2482, 0.6406], ["Cl", "2i", 0.4456, 0.7681, 0.9706]], "relaxed_in": "r²SCAN+U+rVV10 (U = 1 eV on Cr)", "starting_structure": "a calculated one from the Alexandria database"}, "values": {"filled_shells": {"Rb 4p": {"electrons_per_atom": 6.0, "centre_eV": -9.52, "lower_mark_eV": -9.6, "upper_mark_eV": -9.5}, "Cr 3d": {"electrons_per_atom": 4.5, "centre_eV": -2.79, "lower_mark_eV": -5.5, "upper_mark_eV": -1.2}, "Sn 5s": {"electrons_per_atom": 1.9, "centre_eV": -4.35, "lower_mark_eV": -7.3, "upper_mark_eV": -0.3}, "Sn 5p": {"electrons_per_atom": 1.4, "centre_eV": null, "lower_mark_eV": null, "upper_mark_eV": -1.2}, "Cl 3p": {"electrons_per_atom": 5.5, "centre_eV": -2.54, "lower_mark_eV": -4.3, "upper_mark_eV": -1.2}}, "shares_within_0.3_eV_of_the_valence_band_top_percent": {"Cl 3p": 60, "Sn 5s": 29, "Sn 5p": 6, "Cr 3d": 3, "the rest": 1}, "shares_within_0.3_eV_of_the_conduction_band_bottom_percent": {"Cr 3d": 61, "Cl 3p": 33, "Sn 5p": 1, "the rest": 6}, "shares_of_the_highest_filled_state_percent": {"Cl 3p": 61, "Sn 5s": 32, "Sn 5p": 6, "the rest": 1}, "shares_of_the_lowest_empty_state_percent": {"Cr 3d": 63, "Cl 3p": 31, "the rest": 6}}, "ground_state": {"method": "r²SCAN+U+rVV10", "program": "our DFT code", "energy_above_hull_meV_per_atom": 23, "magnetic_order": "antiferromagnetic"}, "notes_on_the_results": {"notes": ["Part of Sn 5p lies far down, among the s bands, which pull its lower mark down to −14.9 eV, and can pull its centre too, which comes out at −4.76 eV, so neither is given as a value.", "The highest energy at which Rb 4p holds most of the states is −9.46 eV, and the next band begins 2.85 eV above that."]}, "run_times": {"this_property": ["Our DFT code, r²SCAN+U+rVV10 single point with density of states (24 atoms, 36 k-points, 336-point k-mesh for the density of states, spin-polarised): 5.6 min on 16 vCPUs (Intel Xeon)."]}}